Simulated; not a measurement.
{"formula": "Ca2PtRhO6", "space_group": "C2/m", "property": "refractive index and optical absorption", "method": {"name": "r²SCAN by independent particles, moved to HSE06's gap, without excitons, local fields, phonons or spin–orbit coupling", "program": "dft", "known_error": "We have no test on magnets, and in our tests on 54 other crystals with direct gaps over 1.2 eV, it missed the refractive index measured below the gap by 3% on average."}, "notes": ["Spin–orbit coupling, which is left out, may change the gap and this spectrum.", "The onsets share the error of HSE06's gap. In our one test on a magnet of a 4d or 5d metal HSE06's gap was about 2 eV wider than the measured one, and in 44 magnetic insulators of 3d metals it missed by 0.7 eV on average.", "The remaining notes are on the crystal's structure and ground state.", "The magnetic orders were compared without spin–orbit coupling, which is strong on Rh, and can change which is lowest.", "r²SCAN can choose the wrong magnetic order, or give one to a crystal that really has none."], "caution": "Some of these results are doubtful; see the notes after them.", "values": {"refractive_index_at_long_wavelengths": 2.64, "electronic_permittivity": 6.98, "refractive_index_at_589_nm": 3.72, "refractive_index_at_589_nm_by_polarisation": {"at 4° from a": 2.46, "along b": 2.95, "nearly perpendicular to the ab plane": 5.17}, "birefringence_at_long_wavelengths": 0.633, "birefringence_at_589_nm": 2.707, "abbe_number": null, "onset_of_direct_absorption_at_1_per_μm_eV": 2.07, "onset_above_band_gap_eV": 0.5, "onset_of_direct_absorption_at_10_per_μm_eV": 2.15, "direct_absorption_at_589_nm_per_μm": 1.2, "efficiency_of_an_ideal_solar_cell_0.5_μm_thick_by_direct_absorption_percent": 21.1}, "structure": {"cell": {"a": 9.874, "b": 3.126, "c": 7.289, "beta": 90.42}, "sites": [["Ca", "4i", 0.2489, 0, 0.2572], ["Pt", "2a", 0, 0, 0], ["Rh", "2c", 0, 0, 0.5], ["O", "4i", 0.0776, 0, 0.7475], ["O", "4i", 0.3703, 0, 0.9554], ["O", "4i", 0.3727, 0, 0.5513]], "relaxed_in": "r²SCAN", "starting_structure": "a calculated one, made by putting other elements into a structure from the Materials Project or the Crystallography Open Database and relaxing it with the learned potential PET-OMat"}, "ground_state": {"method": "r²SCAN", "program": "dft", "energy_above_hull_meV_per_atom": 0, "magnetic_order": "antiferromagnetic"}, "notes_on_the_results": {"notes": ["Every transition is moved up by 1.34 eV, which makes the least direct gap 1.57 eV, as in HSE06. That is also its band gap.", "The transition across r²SCAN's least direct gap is forbidden or nearly so: its Kane energy 2|p|²/m is under 0.01 eV. No transition at that point up to 3.0 eV higher has a mean Kane energy of 1 eV.", "Direct absorption that is under 1 per μm, but can still matter in a thick piece, begins at the least direct gap of 1.57 eV.", "Some polarisation reaches 1 per μm at 1.61 eV, but from 1.65 to 1.85 eV none does, and only at 2.12 eV do they all. The first polarisation lies along b and the last at 16° from a, 90° apart. In between, the strongest absorption falls back to 0.64 per μm, at 1.78 eV.", "Up to 9 eV, the mean ε₂, smoothed, has peaks of 8.4 at 2.3 eV, 5.5 at 4.9 eV and 9.7 at 6.1 eV.", "Light of 589 nm lies above the direct gap, so the index there is the real part of a complex one, which we haven't tested and which can change fast with the wavelength. The mean index doesn't rise from 656 nm to 486, where it is 3.10 and 2.06, so it has no Abbe number.", "Sunlight (AM1.5G) offers 26.5 mA/cm² above the band gap of 1.57 eV, of which a film 500 nm thick on a mirror, with no reflection at its front, absorbs 18.1. With only the radiative loss of a perfect absorber with that gap, a film's efficiency would be 21.1%. That is as uncertain as the absorption near the edge.", "The shift exceeds the gap that it corrects, so the strength of the absorption near the edge is uncertain. Where that absorption is strong, the index is uncertain too, even at long wavelengths. In a magnet one shift for all transitions is crude, and those within an ion's own shell, which colour many such crystals, are missing. If p, d or f levels of Pt form a band edge, spin–orbit coupling mixes them, which can brighten a weak or forbidden transition, though not one that parity forbids, and can shrink the spread between polarisations.", "A weaker band lies below the main absorption, and the onset at 1 per μm may be either's.", "HSE06 can hold up moments and open a false gap in a compound of a 4d or 5d metal that is really a metal, as many ruthenates and molybdates are.", "The remaining notes are on the crystal's structure and ground state.", "Without a U, the gap in r²SCAN of a compound with moments on an open d shell can be several times too narrow."]}, "run_times": {"this_property": ["HSE06 single point with band energies (20 atoms, 54 k-points, bands at 7 k-points, spin-polarised): 58 s on 16 vCPUs (AMD EPYC).", "r²SCAN single point with independent-particle optics, 2 runs (20 atoms, 432 k-points, spin-polarised): 51 s (1 k-point for the optics, 63 empty bands) and 29 min (93 empty bands) on 16 vCPUs (AMD EPYC).", "Together these used 8.1 vCPU-hours."]}}